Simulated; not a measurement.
{"formula": "SrIn2P2", "space_group": "R-3m", "property": "large polarons", "method": {"name": "r²SCAN+rVV10, by Fröhlich's model and Feynman's solution of it, from the band masses, the Born charges and the vibrations at Γ, with the response to a field in r²SCAN", "program": "dft", "known_error": "In our tests on six simple semiconductors and halides, the electrons' coupling lay within 20% of the value that follows from measurements in five (listed by Devreese, arXiv:cond-mat/0004497) and was half of it in CuCl (whose measured phonon we took from memory), and holes, edges of d or f bands and compounds of Pb, Bi or Po weren't tested."}, "notes": ["Spin–orbit coupling is left out. Where an edge is made of the levels of In, other than s levels, it can change that carrier's mass severalfold, and the other values change with the mass.", "Masses are in electron masses, at the polar phonons' energy from each band edge, and α is the Fröhlich coupling. The model leaves out short-range forces, which can trap a carrier whatever its α.", "Here k is in the reciprocal vectors of the cell that is given."], "caution": "Some of these results are doubtful; see the notes after them.", "values": {"electron_frohlich_coupling": 0.227, "electron_polaron_binding_meV": 8.4, "electron_polaron_mass_m_e": 0.11, "hole_frohlich_coupling": 0.334, "hole_polaron_binding_meV": 13, "hole_polaron_mass_m_e": 0.18, "mean_longitudinal_polar_phonon_meV": 37}, "structure": {"cell": {"a": 4.111, "c": 26.749}, "sites": [["Sr", "3a", 0, 0, 0], ["In", "6c", 0, 0, 0.4481], ["P", "6c", 0, 0, 0.2609]], "relaxed_in": "r²SCAN+rVV10", "starting_structure": "a calculated one from the Alexandria database"}, "ground_state": {"method": "r²SCAN+rVV10", "program": "dft", "energy_above_hull_meV_per_atom": 0, "magnetic_order": "none"}, "notes_on_the_results": {"notes": ["ε∞ is 10.07 and ε₀ is 16.0, and 1/ε∞ − 1/ε₀, as a mean over directions, is 0.0366. The longitudinal polar modes that screen most lie at about 37 meV.", "Electrons, at the zone-boundary point k = (0, 0, 1.5): the conductivity mass is 0.10, and α uses ⟨√m⟩² = 0.10. Summed over the polar modes, α is 0.23, and with a mean phonon of 37 meV the length √(ħ/2mω) is 31.5 Å. The polaron is bound by 8.4 meV, and its mass is 0.11.", "Holes, at the zone-boundary point k = (0, 0, 1.5): the conductivity mass is 0.16, and α uses ⟨√m⟩² = 0.23. Summed over the polar modes, α is 0.33, and with a mean phonon of 37 meV the length √(ħ/2mω) is 21.0 Å. The polaron is bound by 12.5 meV, and its mass is 0.18. With the band's anisotropy, the coupling is taken to add to the polaron's mass as α = 0.50 would in a round band. By direction and band, the masses run from about 0.062 to 0.60 or more, so one mass stands for them only roughly.", "With so narrow a calculated gap, ε∞ and a light band's mass can be far off, and the polarons' values with them.", "The remaining notes are on the crystal's structure and ground state.", "At its size, the gap in r²SCAN+rVV10 is typically 20 to 40% too narrow, by our tests, and can be under half the real one."]}, "run_times": {"this_property": ["r²SCAN+rVV10 finite-difference Γ-point phonons with their ground state (5 atoms, 392 k-points): 51 s on 16 vCPUs (Intel Xeon).", "r²SCAN DFPT permittivity and Born charges with their ground state (5 atoms, 392 k-points, further k-points of its own for the field's response): 66 s on 16 vCPUs (Intel Xeon).", "r²SCAN+rVV10 single point with band energies, 2 runs (5 atoms, 242 k-points): 6 s (bands at 6 k-points) and 9 s (bands at 56 k-points) on 4 vCPUs (Intel Xeon).", "Together these used 32 vCPU-minutes."]}}